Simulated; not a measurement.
{"formula": "FeV2O6", "space_group": "P2_1/c", "property": "relaxed structure and formation energy", "method": {"name": "r²SCAN+U (U = 2.5 eV on Fe and 1 eV on V)", "program": "dft", "known_error": "On oxides and halides with a U in our tests, it missed measured formation enthalpies by 0.03 eV per atom and volumes by 1% on average. Its competing phases and elements may have used any of our builds. Put on one zero, their energies agreed within 0.13 meV per atom in nine of ten, but about one magnetic run in fifty ended in another state."}, "notes": ["A learned potential took the relaxation's first steps, and DFT finished it. No distortion of lower symmetry was looked for, except any that an order of spins or orbitals brings, so the crystal may be unstable against one.", "The hull is built from a list of measured and predicted phases of these elements, in the same method. Most of those were relaxed by a learned potential and then loosely by DFT, which in a few left the potential's cell as it was.", "The energies of the metals with a U, and of O₂, F₂ and Cl₂, each have a shift that is fitted to measured formation enthalpies.", "A label such as V1 counts that element's sites, in the structure's order.", "The formation energy is relative to Fe's fitted energy, V's fitted energy and O₂'s fitted energy.", "Its gap is called direct or indirect in the zone of the magnetic cell, which is twice as large as the crystal's primitive cell and folds its bands.", "In our tests on oxides, the gap in r²SCAN with a U missed measured ones by 0.5 eV on average, and was about as often too wide as too narrow.", "r²SCAN+U can choose the wrong magnetic order, or give one to a crystal that really has none.", "With a U, an order of the d orbitals can distort a crystal far more than it really does."], "caution": "Some of these results are doubtful; see the notes after them.", "values": {"formation_energy_eV_per_atom": -2.178, "energy_above_hull_meV_per_atom": 25, "band_gap_eV": 1.04, "gap_is_direct": true, "least_direct_gap_eV": 1.04, "density_g_per_cm3": 4.72, "volume_Å3_per_atom": 9.93, "magnetic_order": "antiferromagnetic", "kind_of_order_is_decided_in_this_method": true, "net_moment_μB_per_formula_unit": 0.0, "dimensions_of_bonding": 3, "is_polar": false, "nearest_neighbours_Å": {"V–O": 1.71, "Fe–O": 1.9}, "neighbours": {"Fe": "6 O at 1.90 to 2.15 Å [FeO₆ octahedron, uneven bonds, angles 76 to 108°]", "V1": "6 O at 1.73 to 2.07 Å [VO₆ octahedron, uneven bonds, angles 76 to 102°]", "V2": "6 O (5 at 1.71 to 1.97 and 1 at 2.30 Å) [VO₆ octahedron, uneven bonds, angles 75 to 105°]", "O1 and O6": "2 V at 1.90 to 1.97 Å and 1 Fe at 1.90 to 1.95 Å", "O2": "3 V (1 at 1.74, 1 at 1.98 and 1 at 2.30 Å, the nearest two 138° apart)", "O3 and O4": "1 V at 1.71 to 1.73 Å and 2 Fe at 2.00 to 2.15 Å", "O5": "3 V (1 at 1.84, 1 at 1.97 and 1 at 2.07 Å)"}, "shortest_distances_of_other_pairs_Å": {"V–V": 3.02, "Fe–Fe": 3.15, "Fe–V": 3.27}, "lowest_mixture_of_other_formulas": [{"formula": "Fe2V4O13", "space_group": "P2_1/c", "share_of_atoms": 0.528, "formation_energy_eV_per_atom": -2.169, "structure_is_from": "the Materials Project"}, {"formula": "VO2", "space_group": "P2_1/c", "share_of_atoms": 0.333, "formation_energy_eV_per_atom": -2.465, "structure_is_from": "our own calculations"}, {"formula": "Fe2O3", "space_group": "R-3c", "share_of_atoms": 0.139, "formation_energy_eV_per_atom": -1.703, "structure_is_from": "the Materials Project"}], "energy_above_that_mixture_meV_per_atom": 25}, "measured": ["Measured on Fe(VO3)2 (phase not stated): formation enthalpy -1899 kJ/mol, or -2.187 eV/atom (298 K).", "Measured on Fe(VO3)2 (phase not stated): formation enthalpy -1899 kJ/mol (298 K)."], "structure": {"cell": {"a": 4.836, "b": 13.451, "c": 5.494, "beta": 91.09}, "sites": [["Fe", "4e", 0.2428, 0.0008, 0.3136], ["V", "4e", 0.2361, 0.6629, 0.3317], ["V", "4e", 0.2731, 0.1642, 0.8213], ["O", "4e", 0.0572, 0.5954, 0.6022], ["O", "4e", 0.0913, 0.2496, 0.6419], ["O", "4e", 0.0985, 0.5796, 0.1215], ["O", "4e", 0.4087, 0.0808, 0.6209], ["O", "4e", 0.4175, 0.7403, 0.619], ["O", "4e", 0.4231, 0.0943, 0.1109]], "relaxed_in": "r²SCAN+U (U = 2.5 eV on Fe and 1 eV on V)", "before_relaxation": {"source": "a guess, made by putting other elements into a known structure and scaling its cell", "space_group": "Pbcn", "cell": {"a": 13.379, "b": 5.536, "c": 4.835}, "sites": [["Fe", "4c", 0, 0.1544, 0.25], ["V", "8d", 0.1611, 0.3232, 0.7417], ["O", "8d", 0.0805, 0.1242, 0.9061], ["O", "8d", 0.0935, 0.389, 0.43], ["O", "8d", 0.2454, 0.3706, 0.0884]]}}, "notes_on_the_results": {"notes": ["The crystal's relaxation began in space group Pbcn with 36 atoms in the primitive cell, and didn't keep that symmetry.", "Through its 6 O, Fe shares edges with 2 Fe, and corners with 8 V. Through its 6 O, each V shares edges with 2 V, and corners with 4 Fe and 4 V (V–O–V 125 to 138°).", "Another structure of this formula, one from the Materials Project in space group C2/c, lies 10 meV per atom below the crystal. That structure has a formation energy of −2.188 eV per atom and 13.6 Å³ per atom, and is listed with 18 atoms in its primitive cell. On its own mesh of k-points, that structure's gap is 1.2 eV in r²SCAN+U (a full calculation may find another magnetic order, and a gap that differs by about 1 eV).", "Occupations of the d shells' natural orbitals, out of 1 for each spin, with U = 2.5 eV on Fe and 1 eV on V: Fe, majority 0.99 × 3, 0.98 × 2 and minority 0.24, 0.23, 0.16, 0.09, 0.08; V1, majority 0.93, 0.36, 0.29, 0.25, 0.22 and minority 0.31, 0.28, 0.20, 0.18, 0.11; V2, majority 0.37, 0.36, 0.31, 0.28, 0.25 and minority 0.37, 0.34, 0.31, 0.28, 0.25.", "The electrons with a U may settle in several states, and this is the lowest that a search found in this cell. The orbitals with a U have less symmetry than the starting structure, and the atoms were free to follow."]}, "run_times": {"relaxation_and_ground_state": ["The learned potential PET-OMat, first guess at the structure, which DFT may not use (36 atoms): 9 s on 4 vCPUs (AMD EPYC).", "r²SCAN+U single point, 35 runs (spin-polarised): from 9 s (36 atoms, 30 k-points) to 3.0 min (72 atoms, 24 k-points, light settings) on 16 vCPUs, summing to 24 min.", "r²SCAN+U single point (36 atoms, 36 k-points, light settings): 47 s on 4 vCPUs (Intel Xeon).", "r²SCAN+U search for the lowest filling of the orbitals, 2 runs (36 atoms, 8 k-points, spin-polarised, light settings): 4.6 to 69 min each on 4 vCPUs (Intel Xeon).", "r²SCAN+U search for the lowest filling of the orbitals (72 atoms, 4 k-points, spin-polarised, light settings): 27 s on 16 vCPUs (Intel Xeon).", "r²SCAN+U relaxation, 7 runs: from 40 s (36 atoms, 60 k-points, spin-polarised, 10 steps) to 2.9 min (36 atoms, 60 k-points, spin-polarised, 8 steps) on 16 vCPUs, summing to 10 min.", "r²SCAN+U single point with band energies, 2 runs (72 atoms, 60 k-points, spin-polarised): 1.9 min (bands at 22 k-points) and 3.9 min (bands at 65 k-points) on 16 vCPUs (Intel Xeon).", "Together these used 16 vCPU-hours."]}}